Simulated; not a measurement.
{"formula": "CuGa3P2Se2", "space_group": "P-4m2", "property": "core-level shift in X-ray photoemission", "of": {"line": "Cu 2p", "reference": "copper, in space group 225"}, "method": {"name": "r²SCAN without spin–orbit coupling, with a core electron taken out of one atom in a supercell of 64 atoms, and the valence electrons relaxed (ΔSCF). Our own script subtracts the reference crystal's result", "program": "VASP 6.6.1, with our DFT code and pydefect 0.10.1 for a charged supercell's images", "known_error": "In our tests on 31 lines of mostly covalent crystals with a gap and no oxygen or halogen, it missed the measured shifts by 0.3 eV on average, usually too high, and by about 0.9 in diamond, AlN and ZnS, while in ionic oxides most shifts were about 1 eV too high."}, "notes": ["The hole leaves the supercell charged. The screening part includes a correction of +0.20 eV for its periodic images, with the electrons' permittivity of 9.3 to 9.7 that our DFT code gives in r²SCAN.", "Counted from the valence band's top, as the known error's measurements of such crystals are too, a shift tells as much of that top as of the atom's charge. Counted from the Fermi level, as most spectra are, the line would lie higher by up to that top's real distance from the conduction band. The top is r²SCAN's, whose error differs between kinds of state, so a small shift between two crystals with unlike tops may be the functional's.", "A positive shift is a higher binding energy than the reference's. The initial-state part is from the level's depth in the ground state, and the screening part is positive where the hole is screened less well than in the reference. Satellites, vibrations and surfaces are left out.", "The level's depth is from the crystal's own cell, and the screening part from two runs of the supercell with the same settings, with the hole and without. There the hole's atom is a species of its own, and the others may have softer PAW files.", "The reference was calculated at its measured structure.", "The remaining notes are on the crystal's structure and ground state.", "r²SCAN puts Cu's and Ag's filled d levels too high, so such a compound's gap is typically 0.6 to 1.1 eV too narrow, and can close."], "values": {"binding_energy_from_the_valence_band_top_eV": 932.34, "binding_energy_shift_eV": -0.36, "initial_state_part_eV": -1.41, "screening_part_eV": 1.05, "counted_from": "the valence band's top", "reference_counted_from": "the Fermi level"}, "structure": {"cell": {"a": 3.884, "c": 11.143}, "sites": [["Cu", "1a", 0, 0, 0], ["Ga", "1d", 0, 0, 0.5], ["Ga", "2f", 0.5, 0.5, 0.2578], ["P", "2g", 0, 0.5, 0.3783], ["Se", "2g", 0, 0.5, 0.8745]], "relaxed_in": "r²SCAN", "starting_structure": "a calculated one, made by putting other elements into a structure from the Materials Project or the Crystallography Open Database and relaxing it with the learned potential PET-OMat"}, "ground_state": {"method": "r²SCAN", "program": "our DFT code", "energy_above_hull_meV_per_atom": 8, "magnetic_order": "none"}, "run_times": {"this_property": ["Our DFT code, r²SCAN DFPT permittivity and Born charges with their ground state (8 atoms, 196 k-points, further k-points of its own for the field's response): 40 s on 16 vCPUs (AMD EPYC).", "pydefect, image-charge correction: 2 s on 4 vCPUs (Intel Xeon).", "Its runs, timed or not, include those on its reference."]}}